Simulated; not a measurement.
{"formula": "K2Fe(SO4)F3", "space_group": "Pbcn", "property": "lattice thermal conductivity", "of": {"temperature_K": 300}, "method": {"name": "the phonons' Boltzmann equation with three-phonon, four-phonon and isotope scattering but none by spins, and wave-like tunnelling between branches, on forces from r²SCAN+U", "program": "The DFT code, phono3py 4.13 and FourPhonon 1.3, with our own scripts for the force constants", "known_error": "In our tests near 300 K, some in PBEsol, crystals that were too anharmonic for this method or had imaginary modes came out at 0.3 to 4 times the measured value."}, "notes": ["The crystal is taken as perfectly ordered, and any mixing of its elements on one kind of site, as in a solid solution, would usually lower the conductivity, and greatly if their masses differ widely.", "The forces are those of the antiferromagnetic state that was calculated, at 0 K. Heat that the spins carry is left out, and so is their scattering of phonons. That scattering would lower the lattice's part, above all where the spins are disordered. In our test at 300 K, MnF₂, MnO and MnTe, and NiO and Fe₂O₃ with a U, came out at 0.7 to 1.4 times their measured conductivities, but Cr₂O₃ at 3.4 times.", "An element's sites are numbered in the order in which the structure lists them.", "Wavevectors q are in the reciprocal axes of the conventional cell.", "The remaining notes are on the crystal's structure and ground state.", "In our tests on oxides, the gap in r²SCAN with a U missed measured ones by 0.5 eV on average, and was about as often too wide as too narrow.", "r²SCAN+U can choose the wrong magnetic order, or give one to a crystal that really has none."], "caution": "Some of these results are doubtful; see the notes after them.", "values": {"conductivity_W_per_m_K": null}, "structure": {"cell": {"a": 10.955, "b": 8.412, "c": 7.167}, "sites": [["K", "8d", 0.1967, 0.3284, 0.1877], ["Fe", "4a", 0, 0, 0], ["S", "4c", 0, 0.6854, 0.25], ["O", "8d", 0.0582, 0.2081, 0.6054], ["O", "8d", 0.0967, 0.4086, 0.8352], ["F", "4c", 0, 0.1027, 0.25], ["F", "8d", 0.1661, 0.0596, 0.9751]], "relaxed_in": "r²SCAN+U (U = 2.5 eV on Fe)", "starting_structure": "a calculated one from the Materials Cloud three-dimensional crystals database, as copied in the data set Massive Atomic Diversity"}, "ground_state": {"method": "r²SCAN+U", "program": "dft", "energy_above_hull_meV_per_atom": 0, "magnetic_order": "antiferromagnetic"}, "notes_on_the_results": {"notes": ["The conductivity isn't settled, since the calculation gives its phonons a mean width of 10.0% of their frequencies, which is too wide for the method, whose limit is 8%. That width may be the method's error, since the crystal has stiff bonds, with phonons up to 1263 cm⁻¹, and where such bonds swing, as in a molecular ion, this method can overstate four-phonon scattering. Without four-phonon scattering, whose calculated rates are unsure once they are so high, the mean width would be 5.3%. The fitted force constants give no imaginary phonon.", "The solution itself came to 0.70 W/(m K), as a mean over directions. That and the figures below may be far off, and count as no values. In our tests, crystals that were too anharmonic mostly came out at 0.4 to 0.9 times their measured conductivities, but CuI at 4 times. The force constants were fitted to the forces in 36 randomly displaced supercells, with Born charges found by perturbation theory with PBEsol+U, on the crystal as relaxed in that, with a U of 3.5 eV on Fe.", "By direction, the solution came to 0.56 W/(m K) along a, 0.55 along b and 0.99 along c.", "The heat capacity is 2.11 MJ/(m³ K). In displacements as large as classical thermal motion's, the cubic forces are 16% of the harmonic ones. The strongest bonds set that figure, which says little of a loosely held atom. Over all the modes, most of which carry little heat, the phonons' widths are on average 10.0% of their frequencies, and would be 5.3% without four-phonon scattering. Four-phonon collisions make 29% of the scattering of those that carry the heat.", "Half of the heat is carried by phonons below 74 cm⁻¹, and nine tenths below 376, in a spectrum that reaches 1263 and whose widest gap runs from 671 to 967. Half is carried by free paths of over 1.3 nm, in modes that hold 2.0% of the heat capacity. Half is carried by phonons that are faster than 2.0 km/s, and half by those that live longer than 0.62 ps. These medians follow whichever modes still carry the heat, so more scattering can raise them.", "By frequency, in steps of 50 cm⁻¹ from zero, the shares of the heat are 43, 9, 6, 2, 5, 5, 16, 5, 2 and 3%, with 4% above 500. By branch, counted from the lowest at each wavevector, the first 6 carry 16, 18, 7, 3, 1 and 1%, and the other 126 together 54%.", "These are the 8 modes with the largest shares of the heat on this mesh of 75 wavevectors, each with its number of equivalent wavevectors, its frequency, speed and lifetime, and their joint share: branch 1 at q = (0, 0, 1/5), ×2, 20 cm⁻¹, 2.1 km/s, 9.3 ps, 4.3%; branch 2 at q = (0, 1/5, 1/5), ×4, 33 cm⁻¹, 2.5 km/s, 3.9 ps, 4.2%; branch 3 at q = (0, 0, 1/5), ×2, 44 cm⁻¹, 3.5 km/s, 2.8 ps, 3.6%; branch 1 at q = (1/3, 1/5, 0), ×4, 26 cm⁻¹, 2.0 km/s, 4.5 ps, 3.4%; branch 2 at q = (1/3, 0, 1/5), ×4, 37 cm⁻¹, 2.2 km/s, 3.2 ps, 3.1%; branch 2 at q = (1/3, 1/5, 0), ×4, 27 cm⁻¹, 1.9 km/s, 3.2 ps, 2.3%; branch 2 at q = (0, 0, 1/5), ×2, 22 cm⁻¹, 2.1 km/s, 4.5 ps, 2.2%; branch 3 at q = (0, 1/5, 0), ×2, 34 cm⁻¹, 4.1 km/s, 1.4 ps, 2.0%. The modes nearest Γ also stand for the longer waves that the mesh misses, so their shares, and those of the lowest frequencies, depend on the mesh. The four-phonon rates are sampled at random, so the lifetime and share of a mode that is scattered mostly that way can be far off.", "It would be 26% higher without four-phonon scattering, 2% higher with one isotope of each element, and the same by relaxation times, which treat every collision as resisting the flow. Tunnelling between modes gives 58% of it, or 0.41 W/(m K), which is left out of the shares of the heat above. Our own correction for the longest sound waves, which phono3py's mesh samples poorly, gives 6% of the conductivity. In grains of 100 nm, whose walls scatter every phonon, it is 0.69 W/(m K), or 99% as much. That includes 0.41 W/(m K) of tunnelling, which was calculated again with the walls' scattering added to the modes' widths. Of the heat in those grains, tunnelling aside, half is carried below 91 cm⁻¹ and nine tenths below 377, and the lowest three branches carry 39%. With tunnelling, the conductivity within such a grain is 0.56 W/(m K) along a, 0.54 along b and 0.97 along c. Tunnelling isn't calculated again for the mean values without four-phonon scattering and with one isotope of each element, but is held at 0.41 W/(m K).", "By the fitted force constants, the lowest optical mode at Γ is 40 cm⁻¹, with 44% of its kinetic energy on O (23% on O2 and 21% on O1), 23% on Fe, 17% on F and 13% on S; and the lowest mode of the waves that double the cell, at q = (1/2, 0, 0), is 31 cm⁻¹, moving the atoms mostly along c, with 28% of its kinetic energy on O (16% on O1 and 12% on O2), 22% on Fe, 19% on F (12% on F2), 18% on K and 13% on S. Under 40 cm⁻¹ the fit can be off by tens of cm⁻¹, and can hide a weak instability. A mode can be low because its atoms are heavy, so these shares needn't show which atom is held most loosely.", "At 300 K its phonons are strongly damped. Heat then also shifts their frequencies, which is left out, and can change the value by a third or more. The widths and the four-phonon share may be too high, and the conductivity too low, since the crystal has stiff bonds, with phonons up to 1263 cm⁻¹, and where such bonds swing, as in a molecular ion, this method can overstate four-phonon scattering.", "A separate calculation of its harmonic spectrum, by frozen waves, found no imaginary mode at its own wavevectors."]}, "run_times": {"this_property": ["Drawing of randomly displaced supercells: 4 s on 4 vCPUs (AMD EPYC).", "r²SCAN+U single point, 40 runs (spin-polarised): from 28 s (220 atoms, 1 k-point) to 3.1 min (176 atoms, 4 k-points) on 16 vCPUs, summing to 60 min.", "PBEsol+U single point, 2 runs (44 atoms, spin-polarised): 41 s (16 k-points) and 85 s (72 k-points) on 16 vCPUs (Intel Xeon).", "PBEsol+U relaxation (44 atoms, 16 k-points, spin-polarised, 6 steps): 50 s on 16 vCPUs (Intel Xeon).", "PBEsol+U single point with band energies, 3 runs (44 atoms, 72 k-points, spin-polarised): from 1.9 min (bands at 48 k-points) to 2.0 min (bands at 27 k-points) on 16 vCPUs (Intel Xeon), summing to 5.8 min.", "PBEsol+U DFPT permittivity and Born charges with their ground state (44 atoms, 24 k-points, further k-points of its own for the field's response, spin-polarised): 2.5 min on 16 vCPUs (Intel Xeon).", "phono3py and FourPhonon, phonon Boltzmann transport with three-phonon scattering and randomly sampled four-phonon processes, after a fit of force constants to given forces (44 atoms, 75 three-phonon q-points): 5.9 min on 16 vCPUs (AMD EPYC).", "Together these used 21 vCPU-hours."]}}